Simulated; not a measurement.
{"formula": "LiMnOsO6", "space_group": "C2", "property": "relaxed structure and formation energy", "method": {"name": "r²SCAN", "program": "dft", "known_error": "On oxides and halides in our tests, it missed measured formation enthalpies by 0.07 eV per atom and volumes by 1% on average. Its competing phases and elements may have used any of our builds. Put on one zero, their energies agreed within 0.13 meV per atom in nine of ten, but about one magnetic run in fifty ended in another state."}, "notes": ["DFT took every step of the relaxation. No distortion of lower symmetry was looked for, except any that an order of spins or orbitals brings, so the crystal may be unstable against one.", "The values with spin–orbit coupling rest on a further run, with no atom moved and the spins started along c. All the others leave it out.", "The hull is built from a list of measured and predicted phases of these elements, in the same method. Most of those were relaxed by a learned potential and then loosely by DFT, which in a few left the potential's cell as it was.", "In our tests the cohesive energies of 22 transition metals missed by 0.4 eV per atom on average, and a compound carries its elements' errors in proportion.", "A label such as O1 counts that element's sites, in the structure's order.", "Our list of phases has no other structure of this formula, so none was compared.", "Its gap is called direct or indirect in the zone of the magnetic cell, which is twice as large as the crystal's primitive cell and folds its bands.", "With spin–orbit coupling a gap in r²SCAN is usually too narrow, so it needn't be nearer the real one than the gap without.", "The magnetic orders were compared without spin–orbit coupling, which is strong on Os, and can change which is lowest.", "r²SCAN can choose the wrong magnetic order, or give one to a crystal that really has none."], "caution": "Some of these results are doubtful; see the notes after them.", "structure": {"cell": {"a": 4.942, "b": 8.822, "c": 4.991, "beta": 105.21}, "sites": [["Li", "2a", 0, 0, 0], ["Mn", "2b", 0, 0.5503, 0.5], ["Os", "2b", 0, 0.2202, 0.5], ["O", "4c", 0.1921, 0.3848, 0.703], ["O", "4c", 0.2383, 0.1795, 0.2728], ["O", "4c", 0.2468, 0.0785, 0.7199]], "relaxed_in": "r²SCAN", "before_relaxation": {"source": "a calculated one from the Open Quantum Materials Database", "space_group": "C2", "cell": {"a": 4.955, "b": 8.853, "c": 4.817, "beta": 106.12}, "sites": [["Li", "2a", 0, 0, 0], ["Mn", "2b", 0, 0.5516, 0.5], ["Os", "2b", 0, 0.2222, 0.5], ["O", "4c", 0.2051, 0.3827, 0.7167], ["O", "4c", 0.2334, 0.1859, 0.2601], ["O", "4c", 0.2461, 0.0749, 0.7297]]}}, "values": {"formation_energy_eV_per_atom": -1.486, "energy_above_hull_meV_per_atom": 136, "cohesive_energy_eV_per_atom": 4.82, "band_gap_eV": 0.49, "gap_is_direct": true, "least_direct_gap_eV": 0.49, "density_g_per_cm3": 5.51, "volume_Å3_per_atom": 11.66, "magnetic_order": "antiferromagnetic", "kind_of_order_is_decided_in_this_method": false, "net_moment_μB_per_formula_unit": 0.0, "formation_energy_with_spin_orbit_eV_per_atom": -1.488, "band_gap_with_spin_orbit_eV": 0.36, "dimensions_of_bonding": 3, "is_polar": true, "nearest_neighbours_Å": {"Mn–O": 1.87, "Os–O": 1.87, "Li–O": 2.09}, "neighbours": {"Li": "6 O (2 at 2.09, 2 at 2.19 and 2 at 2.22 Å) [LiO₆ octahedron, angles 71 to 122°]", "Mn": "6 O (2 at 1.87, 2 at 1.88 and 2 at 1.89 Å) [MnO₆ octahedron, angles 79 to 105°]", "Os": "6 O (2 at 1.87, 2 at 1.88 and 2 at 1.89 Å) [OsO₆ octahedron, angles 79 to 100°]", "O1": "1 Os at 1.88 Å, 1 Mn at 1.89 Å and 1 Li at 2.09 Å", "O2": "1 Mn at 1.87 Å, 1 Os at 1.87 Å (Mn–O–Os 101°) and 1 Li at 2.22 Å", "O3": "1 Mn at 1.88 Å, 1 Os at 1.89 Å (Mn–O–Os 100°) and 1 Li at 2.19 Å"}, "shortest_distances_of_other_pairs_Å": {"Mn–Os": 2.89, "Li–Mn": 3.05, "Li–Os": 3.16}, "lowest_mixture_of_other_formulas": [{"formula": "Li4Mn5O12", "space_group": "C2/c", "share_of_atoms": 0.467, "formation_energy_eV_per_atom": -2.17, "structure_is_from": "the Materials Project"}, {"formula": "OsO4", "space_group": "C2/c", "share_of_atoms": 0.333, "formation_energy_eV_per_atom": -1.023, "structure_is_from": "the Materials Project"}, {"formula": "LiOs2O6", "space_group": "P321", "share_of_atoms": 0.2, "formation_energy_eV_per_atom": -1.347, "structure_is_from": "Alexandria"}], "energy_above_that_mixture_meV_per_atom": 136, "lower_form_from_a_second_start": {"space_group": "P312", "cell": {"a": 4.962, "c": 4.529}, "sites": [["Li", "1a", 0, 0, 0], ["Mn", "1d", "1/3", "2/3", 0.5], ["Os", "1f", "2/3", "1/3", 0.5], ["O", "6l", 0.3655, 0.0002, 0.7242]]}}, "notes_on_the_results": {"notes": ["A second start reached a lower form with another magnetic state, so the kind of order isn't decided.", "Through its 6 O, Li shares edges with 2 Mn and 2 Os, and corners with 2 Mn and 2 Os. Through its 6 O, Mn shares edges with 2 Li and 3 Os, and corners with 2 Li. Through its 6 O, Os shares edges with 2 Li and 3 Mn, and corners with 2 Li.", "Started from a learned potential's guess instead, DFT relaxes the crystal into another form, with space group P312 and 10.73 Å³ per atom, which is 8 meV per atom lower, and which the energy above the hull doesn't count. That form is ferrimagnetic, with moments of up to 2.36 μB within atomic spheres.", "Neighbours in that form: Li has 6 O at 2.20 Å [LiO₆ octahedron]. Mn has 6 O at 1.88 Å [MnO₆ octahedron, angles 81 to 94°]. Os has 6 O at 1.88 Å [OsO₆ octahedron, angles 81 to 94°]. O has 1 Os at 1.88 Å, 1 Mn at 1.88 Å (Os–O–Mn 99°) and 1 Li at 2.20 Å. The shortest Mn–Os distance is 2.86 Å, Li–Mn 3.65 Å and Li–Os 3.65 Å.", "The other values and the later notes are of the crystal, and not of that form.", "The formation energy is relative to bcc Li, antiferromagnetic δ-Mn (lower in r²SCAN than its usual form), hcp Os and O₂ molecules.", "Without a U, the gap in r²SCAN of a compound with moments on an open d shell can be several times too narrow."]}, "run_times": {"relaxation_and_ground_state": ["The learned potential PET-OMat, first guess at the structure, which DFT may not use (9 atoms): 12 s on 4 vCPUs (AMD EPYC).", "r²SCAN single point, 38 runs: from 7 s (9 atoms, 5×5×5 k-mesh, light settings) to 29 s (18 atoms, 75 k-points, spin-polarised, light settings) on 4 vCPUs (Intel Xeon), summing to 10 min.", "r²SCAN single point, 34 runs (spin-polarised): from 4 s (18 atoms, 72 k-points, light settings) to 72 s (9 atoms, 8×8×8 k-mesh) on 16 vCPUs, summing to 9.0 min.", "r²SCAN relaxation, 11 runs (spin-polarised): from 9 s (18 atoms, 90 k-points, 6 steps) to 35 s (9 atoms, 360 k-points, 10 steps) on 16 vCPUs, summing to 3.5 min.", "r²SCAN single point with band energies, 4 runs (18 atoms, spin-polarised): from 8 s (180 k-points, bands at 10 k-points) to 26 s (180 k-points, bands at 42 k-points) on 16 vCPUs, summing to 70 s.", "r²SCAN+SOC single point with band energies, 2 runs (18 atoms, 60 k-points): 12 s (with a search for the band edges over many further k-points) and 23 s (bands at 13 k-points) on 16 vCPUs.", "Together these used 4.5 vCPU-hours."]}}